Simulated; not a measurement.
{"material": "amorphous SiO₂/largely crystalline HfO₂ with an oxide layer of 75% Ge and 25% Pm", "family": "dipole layers between amorphous silica and largely crystalline hafnia", "design": {"dopant": "Ge", "codopant": "Pm", "share": 25}, "added_cations_1e14_per_cm2": {"Ge": 5.44, "Pm": 1.81}, "method": "Learned potentials made this structure. NEP89 quenched the two films, and PET-MAD relaxed them, and then, with every mass set to 25 u, melted the middle of the stack at 5000 K, held it at 3200 K for 4.5 ps, cooled it to 1400 K in 9 ps and then to 100 K, and relaxed it. r²SCAN in our DFT code at 500 eV (PAW, Γ point, dipole correction) then relaxed it for up to 12 steps, towards 0.12 eV/Å. Atoms tagged 0 stayed where the potentials put them, and those tagged 2 moved as one body. The undoped stacks' and crystalline oxides' values were calculated beforehand in our DFT code, with the same PAW files. A threshold shift is the vacuum step of a blank, which is the same stack with a layer of HfO₂, less this stack's. The learned potential is poor for open 4f shells, so it melted La in place of Pm, and only the DFT relaxation tells the two apart. There Pm is trivalent, with its 4f electrons held in the core, so their levels are left out of the gap.", "check_against_measurements": "This method missed its check: for six elements, differences between mean shifts were 0.32 V off, where 0.25 was allowed and predicting no change gives 0.44. That supports a large change's direction, and not its size. The other quantities are unchecked. No measured shift was compared for Ge. No measured shift was compared for Pm.", "limits": "There is no silicon channel, gate metal or fixed charge, and the layer was put at the interface by hand. The potentials have no explicit long-range electrostatics. PET-MAD's energies favour large dipoles more than r²SCAN's do, so it probably exaggerates differences between layers. The slab's free faces can set its gap. The melt's height is fixed by an assumed volume for each oxide, which the added thickness mostly repeats.", "note": "This is one small glass. Its step scatters from glass to glass by 0.6 to 1.2 V, depending on the layer, so only the mean of many is a prediction. A state's shares are as our DFT code divides it among the atoms, and another division would give other shares.", "caution": "Some of these results are doubtful; see the notes after them.", "zero_of_the_shifts": "The blank only adds HfO₂ to HfO₂, which should shift nothing, yet its vacuum step lies 0.26 ± 0.05 V from that of the stack with no layer, for an unknown cause. So the zero of these shifts is unsure by about that much, and those from the blank were mostly more negative than the measured ones. This layer's mean shift is negative from the blank and positive from the stack with no layer, so the calculation doesn't show which way it moves a threshold.", "threshold_shift_of_all_cells_V": {"mean": -0.128, "standard_error": 0.075, "cells": 126, "mean_from_the_stack_with_no_layer": 0.147}, "r2SCAN": {"vacuum_step_hafnia_less_silica_eV": -0.826, "slab_gap_eV": 4.17, "highest_filled_state_shares": {"O": 0.95, "Si": 0.0, "Hf": 0.04, "Ge": 0.01, "Pm": 0.0}, "lowest_empty_state_shares": {"O": 0.46, "Si": 0.01, "Hf": 0.43, "Ge": 0.09, "Pm": 0.01}, "threshold_shift_V": -0.14, "largest_force_left_eV_per_angstrom": 0.097, "dopants": {"Ge": {"effective_coordination_number": 4.3, "oxygen_bond_angstrom": 1.793, "share_of_its_oxygens_on_Si": 0.38, "share_of_its_oxygens_on_Hf": 0.5}, "Pm": {"effective_coordination_number": 5.72, "oxygen_bond_angstrom": 2.41, "share_of_its_oxygens_on_Si": 0.27, "share_of_its_oxygens_on_Hf": 0.73}}, "Si_O_Si_bridges": 42, "oxygens_on_one_Si": 12, "O_O_bonds": 0}, "HSE06_on_that_structure": {"vacuum_step_hafnia_less_silica_eV": -0.883, "slab_gap_eV": 5.248}, "structure_from_the_learned_potentials": {"cell_angstrom": [10.5, 10.5, 29.0], "elements": "O Si Si Si O O O Si O O O O O O O Si O O Si Si O O Si O O Si O O Si O Si O Si O Si O O O Si O O O O O Si Si O O O Si O O O O Si O O Si O O O O O Si O Si O Si Si Si O O O O Hf O O O Hf Hf O Hf O Hf Hf O O Hf O O O O Hf O O O O Hf Hf O O O Hf O O Hf O O O O Hf O Hf Hf O O Hf Hf Hf O O O O O O O O O Hf O O Hf Hf Hf Hf O O O O Hf O O O O Ge O O Ge Ge O Pm O O O O O O O Ge Ge O O Ge O Pm O O", "tags": "00010101100101010011101101110001011110000001000010010101011110101100010112121211111222221212111212222222112122211212121121221211112122121122211111111111111111111111111", "positions_angstrom": [[7.743, 0.365, 5.431], [9.655, 6.299, 8.05], [7.18, 1.645, 6.306], [8.424, 7.375, 10.671], [1.966, 5.513, 5.633], [2.735, 3.927, 9.566], [10.245, 7.582, 7.265], [3.006, 9.195, 9.976], [1.023, 1.055, 11.3], [6.762, 8.245, 5.237], [7.498, 1.3, 7.884], [9.41, 0.826, 10.039], [8.402, 5.485, 7.399], [5.438, 1.225, 11.857], [0.429, 5.288, 7.971], [1.053, 9.71, 15.203], [3.124, 0.401, 6.657], [3.268, 7.054, 7.395], [1.122, 3.883, 13.451], [1.5, 4.208, 10.532], [6.958, 7.537, 10.01], [9.973, 4.476, 5.68], [5.435, 7.287, 10.416], [5.404, 6.963, 11.992], [5.882, 6.712, 7.224], [1.36, 1.03, 12.868], [9.004, 8.845, 11.068], [7.112, 10.227, 10.008], [1.796, 0.036, 7.527], [5.55, 1.588, 6.107], [4.544, 6.226, 7.982], [1.949, 8.367, 10.888], [3.195, 3.532, 8.074], [9.365, 6.734, 9.546], [1.504, 7.063, 11.708], [10.101, 9.142, 15.687], [1.255, 5.815, 10.702], [1.057, 1.199, 8.422], [6.973, 10.341, 8.433], [4.412, 6.795, 5.097], [4.245, 4.676, 7.6], [9.366, 8.758, 5.245], [4.045, 2.17, 8.182], [4.797, 6.089, 9.564], [7.913, 9.271, 5.826], [8.308, 4.665, 6.002], [7.144, 5.593, 5.198], [2.264, 9.379, 8.573], [5.308, 3.683, 15.253], [2.872, 6.86, 5.818], [5.365, 10.351, 8.075], [4.456, 8.491, 9.982], [7.734, 9.245, 7.474], [3.376, 0.116, 10.654], [6.051, 6.814, 5.612], [0.297, 3.195, 10.041], [7.751, 3.126, 5.976], [8.44, 10.36, 10.925], [0.851, 10.227, 13.639], [3.016, 1.121, 13.003], [0.899, 2.299, 13.787], [1.903, 3.441, 7.062], [8.342, 6.34, 11.906], [0.908, 4.65, 6.539], [1.759, 0.454, 16.042], [4.116, 0.327, 12.071], [0.64, 10.018, 6.556], [0.274, 8.526, 6.065], [4.538, 0.976, 7.225], [0.349, 1.561, 9.889], [1.712, 7.989, 5.427], [5.668, 1.159, 14.526], [0.257, 7.282, 12.702], [2.216, 5.824, 22.082], [9.994, 2.597, 19.758], [10.189, 2.329, 21.875], [6.002, 7.722, 20.217], [2.216, 9.325, 22.084], [4.59, 2.278, 19.833], [5.198, 5.741, 19.763], [5.875, 0.432, 20.205], [7.189, 3.823, 18.431], [4.484, 7.046, 14.659], [3.682, 9.324, 23.482], [6.346, 0.581, 22.38], [7.462, 2.332, 22.083], [4.934, 5.83, 21.898], [6.346, 7.579, 22.38], [7.508, 1.348, 16.362], [4.977, 0.578, 23.855], [4.934, 4.823, 17.885], [7.792, 4.081, 23.899], [7.128, 0.64, 18.13], [6.2, 3.985, 20.274], [8.909, 7.573, 20.183], [7.459, 9.33, 22.085], [4.383, 9.407, 12.826], [3.682, 2.323, 23.482], [8.939, 2.329, 23.463], [10.231, 7.579, 23.829], [7.791, 0.582, 23.898], [10.187, 5.828, 21.875], [3.681, 5.824, 23.48], [4.934, 9.329, 21.899], [3.085, 6.413, 16.873], [2.864, 4.62, 18.197], [2.534, 7.573, 23.898], [9.63, 7.28, 17.906], [2.534, 4.074, 23.898], [4.977, 7.575, 23.855], [1.102, 0.574, 22.363], [1.197, 5.785, 18.336], [2.262, 7.672, 18.44], [1.102, 4.074, 22.36], [8.106, 2.066, 19.186], [2.534, 0.574, 23.903], [2.254, 6.566, 15.1], [8.939, 5.828, 23.462], [10.203, 5.933, 19.662], [0.755, 4.112, 20.288], [10.232, 4.076, 23.831], [8.616, 9.839, 18.723], [10.23, 0.579, 23.83], [4.977, 4.077, 23.856], [6.103, 9.326, 18.252], [4.935, 2.331, 21.899], [5.746, 2.217, 18.18], [3.444, 6.469, 19.456], [1.68, 0.914, 18.082], [1.094, 9.406, 18.218], [2.217, 2.323, 22.084], [7.67, 7.894, 18.584], [1.101, 7.575, 22.36], [8.938, 9.328, 23.463], [10.222, 9.242, 19.742], [7.461, 5.829, 22.083], [1.025, 7.631, 20.183], [7.519, 4.023, 16.448], [7.792, 7.578, 23.897], [6.346, 4.08, 22.381], [10.187, 9.329, 21.875], [3.129, 1.131, 19.41], [0.24, 2.195, 18.033], [1.929, 3.797, 12.039], [6.7, 1.341, 13.097], [8.527, 6.673, 14.613], [0.378, 6.515, 15.578], [6.807, 2.68, 15.4], [5.119, 9.306, 19.832], [7.666, 7.803, 16.546], [3.495, 2.314, 15.22], [6.921, 5.989, 18.511], [2.723, 6.852, 12.816], [0.485, 0.639, 20.144], [10.201, 4.617, 13.291], [3.611, 4.001, 19.939], [3.587, 9.031, 19.118], [2.152, 4.476, 14.552], [9.462, 6.202, 13.246], [9.438, 7.51, 16.074], [8.026, 0.416, 12.385], [2.174, 8.551, 15.177], [4.297, 7.697, 13.099], [7.532, 2.75, 13.747], [6.096, 5.951, 16.012], [2.744, 2.822, 17.312], [8.965, 4.41, 19.211]]}, "structure_after_r2SCAN": {"cell_angstrom": [10.5, 10.5, 29.0], "elements": "O Si Si Si O O O Si O O O O O O O Si O O Si Si O O Si O O Si O O Si O Si O Si O Si O O O Si O O O O O Si Si O O O Si O O O O Si O O Si O O O O O Si O Si O Si Si Si O O O O Hf O O O Hf Hf O Hf O Hf Hf O O Hf O O O O Hf O O O O Hf Hf O O O Hf O O Hf O O O O Hf O Hf Hf O O Hf Hf Hf O O O O O O O O O Hf O O Hf Hf Hf Hf O O O O Hf O O O O Ge O O Ge Ge O Pm O O O O O O O Ge Ge O O Ge O Pm O O", "tags": "00010101100101010011101101110001011110000001000010010101011110101100010112121211111222221212111212222222112122211212121121221211112122121122211111111111111111111111111", "positions_angstrom": [[7.743, 0.365, 5.431], [9.655, 6.299, 8.05], [7.18, 1.645, 6.306], [8.451, 7.366, 10.685], [1.966, 5.513, 5.633], [2.75, 3.922, 9.565], [10.245, 7.582, 7.265], [3.036, 9.182, 9.973], [1.057, 1.043, 11.33], [6.762, 8.245, 5.237], [7.498, 1.3, 7.884], [9.43, 0.82, 10.07], [8.402, 5.485, 7.399], [5.453, 1.212, 11.908], [0.429, 5.288, 7.971], [1.158, 9.666, 15.218], [3.124, 0.401, 6.657], [3.268, 7.054, 7.395], [1.201, 3.858, 13.466], [1.537, 4.189, 10.564], [6.987, 7.511, 10.013], [9.973, 4.476, 5.68], [5.458, 7.28, 10.407], [5.439, 6.95, 11.976], [5.882, 6.712, 7.224], [1.397, 1.0, 12.903], [9.01, 8.844, 11.078], [7.123, 10.227, 10.004], [1.796, 0.036, 7.527], [5.55, 1.588, 6.107], [4.544, 6.226, 7.982], [2.009, 8.329, 10.888], [3.195, 3.532, 8.074], [9.386, 6.73, 9.547], [1.579, 7.045, 11.744], [10.226, 9.088, 15.749], [1.292, 5.792, 10.748], [1.057, 1.199, 8.422], [6.973, 10.341, 8.433], [4.412, 6.795, 5.097], [4.245, 4.676, 7.6], [9.366, 8.758, 5.245], [4.045, 2.17, 8.182], [4.811, 6.083, 9.558], [7.913, 9.271, 5.826], [8.308, 4.665, 6.002], [7.144, 5.593, 5.198], [2.264, 9.379, 8.573], [5.32, 3.704, 15.346], [2.872, 6.86, 5.818], [5.365, 10.351, 8.075], [4.493, 8.486, 9.937], [7.734, 9.245, 7.474], [3.406, 0.086, 10.69], [6.051, 6.814, 5.612], [0.327, 3.185, 10.072], [7.751, 3.126, 5.976], [8.44, 10.357, 10.944], [0.881, 10.201, 13.668], [3.052, 1.074, 13.057], [0.956, 2.283, 13.815], [1.903, 3.441, 7.062], [8.414, 6.328, 11.916], [0.908, 4.65, 6.539], [1.886, 0.411, 16.044], [4.149, 0.287, 12.113], [0.64, 10.018, 6.556], [0.274, 8.526, 6.065], [4.538, 0.976, 7.225], [0.373, 1.55, 9.92], [1.712, 7.989, 5.427], [5.657, 1.188, 14.582], [0.326, 7.301, 12.716], [2.371, 5.792, 22.155], [10.167, 2.557, 19.825], [10.344, 2.297, 21.949], [6.16, 7.688, 20.293], [2.372, 9.293, 22.158], [4.742, 2.236, 19.917], [5.34, 5.706, 19.838], [6.038, 0.395, 20.279], [7.354, 3.794, 18.501], [4.632, 6.965, 14.691], [3.838, 9.291, 23.556], [6.502, 0.548, 22.454], [7.617, 2.3, 22.156], [5.09, 5.798, 21.972], [6.502, 7.546, 22.454], [7.544, 1.353, 16.412], [5.133, 0.545, 23.928], [5.059, 4.823, 17.942], [7.948, 4.048, 23.972], [7.269, 0.612, 18.195], [6.358, 3.952, 20.336], [9.067, 7.544, 20.234], [7.615, 9.298, 22.159], [4.454, 9.363, 12.847], [3.838, 2.291, 23.556], [9.094, 2.297, 23.536], [10.387, 7.547, 23.903], [7.946, 0.55, 23.971], [10.343, 5.796, 21.949], [3.836, 5.792, 23.554], [5.089, 9.297, 21.973], [3.216, 6.397, 16.915], [3.009, 4.57, 18.237], [2.69, 7.541, 23.972], [9.77, 7.236, 17.959], [2.69, 4.042, 23.972], [5.133, 7.543, 23.929], [1.258, 0.542, 22.437], [1.352, 5.744, 18.404], [2.413, 7.637, 18.522], [1.258, 4.042, 22.434], [8.284, 2.03, 19.229], [2.689, 0.541, 23.977], [2.372, 6.519, 15.148], [9.094, 5.796, 23.536], [10.36, 5.896, 19.726], [0.914, 4.079, 20.358], [10.388, 4.043, 23.905], [8.766, 9.8, 18.769], [10.385, 0.546, 23.904], [5.133, 4.045, 23.93], [6.245, 9.296, 18.322], [5.09, 2.298, 21.973], [5.908, 2.203, 18.288], [3.598, 6.426, 19.505], [1.854, 0.886, 18.096], [1.255, 9.381, 18.274], [2.372, 2.29, 22.158], [7.819, 7.853, 18.639], [1.257, 7.543, 22.434], [9.093, 9.296, 23.536], [10.375, 9.222, 19.798], [7.616, 5.797, 22.157], [1.18, 7.604, 20.245], [7.564, 4.035, 16.49], [7.948, 7.546, 23.971], [6.502, 4.047, 22.455], [10.343, 9.296, 21.949], [3.285, 1.106, 19.441], [0.421, 2.168, 18.095], [2.004, 3.758, 12.053], [6.706, 1.338, 13.156], [8.666, 6.668, 14.641], [0.514, 6.461, 15.646], [6.812, 2.689, 15.471], [5.275, 9.268, 19.908], [7.771, 7.686, 16.614], [3.529, 2.347, 15.188], [7.049, 5.945, 18.58], [2.801, 6.819, 12.845], [0.641, 0.61, 20.21], [10.302, 4.622, 13.285], [3.764, 3.959, 19.974], [3.732, 8.997, 19.217], [2.261, 4.418, 14.562], [9.547, 6.207, 13.248], [9.56, 7.448, 16.12], [8.014, 0.409, 12.402], [2.278, 8.502, 15.124], [4.385, 7.649, 13.149], [7.544, 2.736, 13.813], [6.138, 5.897, 16.172], [2.926, 2.779, 17.301], [9.137, 4.371, 19.257]]}, "notes_on_the_results": {"known_limit": "Where our DFT code holds a lanthanide's 4f shell in the core, it uses pslibrary's PAW files with an added f projector. That projector was set by agreement with VASP, so a repeat in VASP isn't wholly independent. "}, "run_times": ["melt and quench of 2 cells with the learned potential PET-MAD, 64 runs (167 atoms): 2,065 to 4,726 s each on 4 vCPUs (AMD EPYC, Intel Xeon).", "r²SCAN relaxation in our DFT code, 127 runs (167 atoms): 105 to 1,175 s each on 16 vCPUs (AMD EPYC, Intel Xeon).", "HSE06 single point in our DFT code, 4 runs (167 atoms): 451 to 855 s each on 16 vCPUs (AMD EPYC)."]}